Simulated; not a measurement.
{"formula": "Fe5Co2", "space_group": "C2/m", "property": "orbital make-up of the electronic states", "method": {"name": "r²SCAN, with Löwdin's projections of the states", "program": "our DFT code", "known_error": "In our tests on 61 crystals, our DFT code and VASP agreed within 0.05 eV on a centre and 1 point on a share nine times in ten, but another choice of orbitals often changes a share by 10 to 60% of itself, and typically moves a centre by 0.1 eV, or by 0.3 for an early metal's d and 0.7 for a metal's p."}, "notes": ["Our DFT code projects the states on free atoms' orbitals, made orthogonal by Löwdin's method, and our own script averages over energy, so counts and shares are approximate.", "A shell's centre is the mean energy of the middle 80% of its filled states, over all its element's atoms, and its marks are the means around their 10% and 90% points. Its count includes its share of the bonds, so a formally empty shell has one too.", "Energies are from the Fermi level, and states are counted down to −12 eV. A shell may have gaps between its marks, so its centre is a mean and needn't be a level. Weight in a distant band can pull a mark far out, and the centre too.", "Densities of states are of both spins, and are converged to about 5%, except beside narrow peaks and in dips. Those at the Fermi level are averaged over about 0.1 eV, so beside a steep edge they take in its tail.", "The rest of the states lies in shells that aren't named, such as most elements' outer s, or in no orbital, as between the atoms. Most metals' empty p shells aren't projected on, so their neighbours' counts and shares take in part of that weight.", "The remaining notes are on the crystal's structure and ground state.", "r²SCAN puts the magnetic metals Cr, Fe and Co too low in energy beside many of their compounds, so one that has been made can seem unstable, most of all where that element is among its competing phases.", "r²SCAN can give a metal moments that are too large, or that the real one lacks, and can choose the wrong order."], "values": {"filled_shells": {"Fe 3d": {"electrons_per_atom": 6.8, "centre_eV": -2.54, "lower_mark_eV": -4.7, "upper_mark_eV": -0.9}, "Co 3d": {"electrons_per_atom": 7.7, "centre_eV": -3.02, "lower_mark_eV": -5.0, "upper_mark_eV": -1.4}}, "states_at_the_fermi_level_per_eV_per_atom": 0.39, "mean_states_per_eV_per_atom_in_ranges_from_the_fermi_level": {"−1.5 to 0 eV": 1.07, "−0.3 to 0 eV": 0.44, "0 to 0.3 eV": 0.41, "0 to 1.5 eV": 0.69}, "shares_at_the_fermi_level_percent": {"Fe 3d": 62, "Co 3d": 19, "the rest": 20}, "states_at_the_fermi_level_per_eV_per_atom_of_its_element": {"Fe 3d": 0.33, "Co 3d": 0.25}}, "structure": {"cell": {"a": 16.36, "b": 4.006, "c": 2.465, "beta": 95.95}, "sites": [["Fe", "2a", 0, 0, 0], ["Fe", "4i", 0.1453, 0, 0.4222], ["Fe", "4i", 0.4276, 0, 0.2792], ["Co", "4i", 0.286, 0, 0.8581]], "relaxed_in": "r²SCAN", "starting_structure": "a calculated one from the Alexandria database"}, "ground_state": {"method": "r²SCAN", "program": "our DFT code", "energy_above_hull_meV_per_atom": 58, "magnetic_order": "ferromagnetic"}, "notes_on_the_results": {"notes": ["Within 1.5 eV of the Fermi level the density of states, per eV and atom and averaged over about 0.1 eV, is highest (1.69) at the lower end of that range. Within 1.5 eV of the Fermi level it is lowest (0.39) at the Fermi level.", "The remaining notes are on the crystal's structure and ground state.", "The crystal lies 58 meV per atom above another structure of this formula, one from Alexandria in space group R-3m."]}, "run_times": {"this_property": ["Our DFT code, r²SCAN single point with density of states (7 atoms, 1,134 k-points, 7,803-point k-mesh for the density of states, spin-polarised): 96 s on 16 vCPUs (AMD EPYC)."]}}